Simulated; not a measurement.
{"formula": "Cu3AsS4", "space_group": "Pmn2_1", "property": "electric field gradients and quadrupole couplings", "method": {"name": "r²SCAN", "program": "dft", "known_error": "In our tests on 74 crystals, 83 quadrupole couplings of various elements lay typically 10% from the measured ones, and within 25% four times in five, though small ones can be far off."}, "notes": ["The gradients are for atoms at rest. Vzz is the tensor's principal value of largest size. A coupling is the size of eQVzz/h, for the isotope's tabulated quadrupole moment Q (Stone, IAEA, INDC(NDS)-0833, 2021). A site's number counts its element's sites in the structure's order.", "The remaining notes are on the crystal's structure and ground state.", "r²SCAN puts Cu's and Ag's filled d levels too high, so such a compound's gap is typically 0.6 to 1.1 eV too narrow, and can close."], "structure": {"cell": {"a": 7.375, "b": 6.408, "c": 6.125}, "sites": [["Cu", "2a", 0, 0.1597, 0], ["Cu", "4b", 0.2493, 0.3284, 0.5047], ["As", "2a", 0, 0.8298, 0.4982], ["S", "2a", 0, 0.1573, 0.372], ["S", "2a", 0, 0.8269, 0.8647], ["S", "4b", 0.2489, 0.6625, 0.3748]], "relaxed_in": "r²SCAN", "starting_structure": "a measured one from the Crystallography Open Database"}, "values": {"sites": {"Cu1": {"Vzz_1e21_V_per_m2": 1.91, "asymmetry": 0.1, "Vzz_axis": "at 67° to its shortest bond (to S)", "isotope": "63Cu", "quadrupole_coupling_size_MHz": 10.1, "highest_NQR_line_MHz": 5.08}, "Cu2": {"Vzz_1e21_V_per_m2": -2.57, "asymmetry": 0.76, "Vzz_axis": "at 60° to its shortest bond (to S)", "isotope": "63Cu", "quadrupole_coupling_size_MHz": 13.7, "highest_NQR_line_MHz": 7.45}, "As": {"Vzz_1e21_V_per_m2": 0.63, "asymmetry": 0.56, "isotope": "75As", "quadrupole_coupling_size_MHz": 4.76, "highest_NQR_line_MHz": 2.5}, "S1": {"Vzz_1e21_V_per_m2": 19.1, "asymmetry": 0.12, "isotope": "33S", "quadrupole_coupling_size_MHz": 32.0, "highest_NQR_line_MHz": 16.0}, "S2": {"Vzz_1e21_V_per_m2": 19.7, "asymmetry": 0.03, "isotope": "33S", "quadrupole_coupling_size_MHz": 33.1, "highest_NQR_line_MHz": 16.6}, "S3": {"Vzz_1e21_V_per_m2": 18.2, "asymmetry": 0.01, "isotope": "33S", "quadrupole_coupling_size_MHz": 30.5, "highest_NQR_line_MHz": 15.2}}}, "ground_state": {"method": "r²SCAN", "program": "dft", "energy_above_hull_meV_per_atom": 24, "magnetic_order": "none"}, "notes_on_the_results": {"notes": ["By Löwdin's projections, Cu1's d orbitals hold 9.76 electrons, and dxy + dx²−y² − (dxz + dyz)/2 − dz² is +0.02, with z along the axis of Vzz; Cu2's d orbitals hold 9.76 electrons, and dxy + dx²−y² − (dxz + dyz)/2 − dz² is −0.04, with z along the axis of Vzz. These counts move charge from anions to cations, so they compare only between sites with like neighbours, and to about 0.03 electron. A positive imbalance makes Vzz more positive, but uneven p orbitals, which aren't counted, often outweigh it."]}, "run_times": {"this_property": ["r²SCAN single point with electric field gradients (16 atoms, 150 k-points): 25 s on 4 vCPUs (AMD EPYC).", "r²SCAN single point (16 atoms, 150 k-points): 34 s on 4 vCPUs (AMD EPYC).", "Together these used 3.9 vCPU-minutes."]}}